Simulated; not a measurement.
{"material": "amorphous Zn₄₉In₃₉Al₁₂ oxide", "nominal_atomic_percent": {"Al": 5.32, "In": 17.29, "O": 55.65, "Zn": 21.73}, "how_its_cells_were_made": "The learned potential PET-MAD-S 1.6 cooled 6 melts of about 99 atoms (starting temperature 2900 to 3400 K) at 63 to 75 K/ps, with its pressure corrected to DFT's, to 45% of their starting temperature, and then to 300 K in a few ps. VASP, in r²SCAN+rVV10 without spin, then relaxed each glass's atoms and volume at 0 K. Springs kept the hot anions from pairing. So fast a quench leaves more disorder than a real glass has, and the composition may really crystallise or unmix.", "cell": "Number 6 of 6. One cell's values scatter about the glass's.", "atoms_in_the_cell": {"Al": 5, "In": 17, "O": 54, "Zn": 21}, "structure": {"method": "A learned potential's quench, last relaxed in r²SCAN+rVV10 by our DFT code.", "cubic_cell_side_angstrom": 10.755, "positions_angstrom": {"Al": [[4.07, 6.92, 1.37], [1.26, 2.44, 8.68], [0.15, 4.5, 10.75], [4.46, 4.29, 10.33], [9.27, 7.49, 3.43]], "In": [[5.84, 2.27, 4.86], [3.17, 0.26, 6.79], [7.52, 4.66, 3.4], [7.67, 4.61, 9.14], [0.37, 10.44, 8.75], [9.56, 9.71, 1.48], [4.02, 0.47, 3.05], [2.17, 2.91, 5.37], [2.97, 5.01, 7.46], [6.06, 9.86, 6.97], [3.7, 8.34, 4.34], [5.49, 7.06, 9.2], [8.29, 6.68, 6.37], [4.7, 9.92, 10.02], [10.68, 5.5, 7.97], [8.43, 8.44, 8.88], [1.8, 7.48, 10.13]], "O": [[0.75, 9.26, 10.39], [7.03, 0.5, 5.69], [6.32, 9.13, 8.98], [0.1, 3.25, 1.18], [8.67, 8.31, 0.18], [4.22, 9.22, 6.25], [3.75, 10.64, 0.89], [3.65, 8.26, 9.28], [4.77, 0.52, 8.22], [4.36, 6.74, 3.11], [2.18, 2.04, 7.25], [10.01, 7.5, 7.63], [3.84, 3.71, 8.78], [0.59, 6.12, 0.52], [5.33, 9.44, 3.48], [5.47, 3.94, 3.45], [7.67, 8.68, 6.43], [5.93, 5.17, 10.04], [1.77, 1.4, 10.02], [0.66, 2.1, 4.18], [3.81, 1.4, 5.1], [10.47, 1.68, 8.41], [9.39, 5.12, 10.08], [9.94, 6.9, 4.96], [1.74, 5.11, 3.31], [2.49, 9.89, 3.56], [6.94, 5.89, 5.02], [5.96, 1.26, 2.99], [2.09, 7.48, 5.48], [8.77, 0.6, 2.95], [10.64, 8.11, 2.52], [9.16, 0.75, 0.19], [1.08, 4.59, 6.39], [8.86, 4.72, 7.27], [7.38, 2.57, 8.62], [5.41, 7.83, 0.66], [0.56, 0.1, 1.92], [5.94, 3.37, 6.61], [1.78, 6.54, 8.3], [9.06, 10.29, 8.19], [7.59, 3.53, 1.6], [3.61, 4.45, 5.49], [8.04, 8.74, 3.05], [4.57, 6.41, 7.34], [8.71, 6.1, 2.51], [1.7, 9.64, 7.39], [2.57, 7.84, 1.35], [7.4, 6.65, 8.41], [10.44, 10.06, 5.28], [4.87, 2.69, 0.16], [0.97, 4.07, 9.25], [3.02, 2.27, 2.36], [3.58, 5.49, 0.48], [8.11, 3.02, 4.72]], "Zn": [[8.67, 1.27, 9.11], [9.52, 1.88, 4.18], [7.13, 10.47, 3.75], [5.32, 2.44, 8.28], [1.99, 9.7, 1.39], [3.79, 4.94, 3.58], [6.36, 8.28, 2.24], [0.99, 5.92, 4.96], [0.27, 1.42, 0.55], [3.01, 7.96, 7.33], [8.42, 1.9, 1.55], [7.94, 3.15, 6.66], [5.75, 2.85, 1.82], [0.4, 8.45, 6.13], [0.76, 10.73, 3.87], [5.46, 5.23, 6.02], [9.26, 6.57, 0.71], [8.8, 10.26, 6.15], [1.2, 6.7, 2.28], [1.38, 3.24, 2.61], [3.2, 1.78, 0.47]]}}, "density": {"method": "The volume that VASP's r²SCAN+rVV10 gave after the learned potential's quench.", "known_error": "It was 4% from the measured density (root mean square) in 45 oxide glasses and dense films.", "g_per_cm3": 5.77}, "thermal_conductivity": {"method": "Calculated by the harmonic theory of Allen and Feldman, in r²SCAN+rVV10 without spin, by our plane-wave PAW DFT code. That relaxed the cell's atoms again at its volume, to 0.003 eV/Å, and found its force constants by perturbation theory, at 500 eV and Γ. They were interpolated to 4×4×4 wavevectors, with the long-ranged forces of the Born charges. A mode's diffusivity sums its couplings to the others by the heat flux, and we gave that sum's delta function a Gaussian's standard deviation of 1 meV, which is four spacings of the lower half of the modes. The modes have Bose–Einstein statistics, and the structure is frozen at every temperature. Anharmonicity, the long free paths of sound waves, any electrons' heat and a film's interfaces are left out.", "known_error": "It usually reads low, and it failed its check on films. For about 55 bulk oxide glasses at room temperature, it gave a median 0.8 of the measured value, and 0.65 to 1.1 for eight in ten. About a quarter of those were measured as diffusivities, which we multiplied by our own heat capacities. For 19 oxide and nitride films the median was 0.8 too, but that range was 0.5 to 1.6, and it predicted the changes between one laboratory's films no better than assuming none. In–Zn and In–Ga–Zn oxides read 0.45 to 0.75, and no oxide of Hf or Zr could be checked. Other temperatures are nearly unchecked, and the cold values can be much lower still, as Si₃N₄'s was at 100 K.", "at_300_k_w_per_m_k": 0.717, "along_x_y_and_z_at_300_k_w_per_m_k": [0.739, 0.735, 0.678], "by_temperature_w_per_m_k": {"100 K": 0.421, "150 K": 0.543, "200 K": 0.625, "250 K": 0.68, "300 K": 0.717, "400 K": 0.762, "500 K": 0.786, "600 K": 0.8}}, "dielectric_response": {"method": "Perturbation theory in r²SCAN+rVV10 by our DFT code, on a shifted 2×2×2 mesh, with the ions' part from the harmonic modes at Γ. One soft mode can dominate that part in a cell.", "known_error": "These weren't themselves checked against measurements. In 356 oxide cells both constants were a median 2% above those of a method in VASP, whose static constant erred by about 25% against measured oxides. That one was 1.6 to 1.8 times too high for five of nine films with much La or Zr, and only 0.4 to 0.6 of the four highest measured constants, those of Nb₂O₅, SrTa₂O₆, LaLuO₃ and a bismuth borate.", "electronic_dielectric_constant": 4.14, "static_dielectric_constant": 13.5, "mean_born_charges_e": {"Al": 2.63, "In": 3.15, "O": -2.05, "Zn": 2.1}}, "run_times": ["r²SCAN+rVV10 relaxation, perturbation theory with a field and Allen–Feldman sums in our DFT code (97 atoms): 634 s on 16 vCPUs (AMD EPYC)."]}